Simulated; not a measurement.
{"formula": "Sr2Pd4Bi3Sb", "space_group": "P-4m2", "property": "relaxed structure and formation energy", "method": {"name": "r²SCAN+rVV10", "program": "dft"}, "notes": ["A learned potential took the relaxation's first steps, and DFT finished it. No distortion of lower symmetry was looked for, except any that an order of spins or orbitals brings, so the crystal may be unstable against one.", "The values with spin–orbit coupling rest on a further run, with no atom moved. All the others leave it out. In our tests on four compounds of Pb, formation energies lay 0.12 eV per atom below measured enthalpies on average without the coupling, and 0.03 below with it.", "The hull is built from a list of measured and predicted phases of these elements, in the same method. Most of those were relaxed by a learned potential and then loosely by DFT, which in a few left the potential's cell as it was.", "In our tests the cohesive energies of 22 transition metals missed by 0.4 eV per atom on average, and a compound carries its elements' errors in proportion.", "Without spin–orbit coupling, which lowers free atoms of Tl, Pb, Bi and Po, the cohesive energy is too high.", "The states at the Fermi level are averaged over about 0.1 eV.", "A label such as Pd1 counts that element's sites, in the structure's order.", "Our list of phases has no other structure of this formula, so none was compared."], "structure": {"cell": {"a": 4.793, "c": 10.748}, "sites": [["Sr", "2g", 0, 0.5, 0.2416], ["Pd", "1a", 0, 0, 0], ["Pd", "1b", 0.5, 0.5, 0], ["Pd", "2g", 0, 0.5, 0.6223], ["Bi", "1c", 0.5, 0.5, 0.5], ["Bi", "2g", 0, 0.5, 0.8736], ["Sb", "1d", 0, 0, 0.5]], "relaxed_in": "r²SCAN+rVV10", "before_relaxation": {"source": "a calculated one from the Alexandria database", "space_group": "P-4m2", "cell": {"a": 4.857, "c": 10.884}, "sites": [["Sr", "2g", 0, 0.5, 0.238], ["Pd", "1a", 0, 0, 0], ["Pd", "1b", 0.5, 0.5, 0], ["Pd", "2g", 0, 0.5, 0.6222], ["Bi", "1c", 0.5, 0.5, 0.5], ["Bi", "2g", 0, 0.5, 0.8731], ["Sb", "1d", 0, 0, 0.5]]}}, "values": {"formation_energy_eV_per_atom": -0.667, "energy_above_hull_meV_per_atom": 21, "cohesive_energy_eV_per_atom": 3.88, "band_gap_eV": 0.0, "states_at_fermi_level_per_eV_per_atom": 0.43, "unenhanced_sommerfeld_coefficient_mJ_per_K2_per_mol_of_atoms": 1.02, "density_g_per_cm3": 9.08, "volume_Å3_per_atom": 24.69, "magnetic_order": "none", "formation_energy_with_spin_orbit_eV_per_atom": -0.632, "band_gap_with_spin_orbit_eV": 0.0, "states_at_fermi_level_with_spin_orbit_per_eV_per_atom": 0.45, "dimensions_of_bonding": 3, "is_polar": false, "nearest_neighbours_Å": {"Pd–Bi": 2.7, "Pd–Sb": 2.73, "Sr–Pd": 3.53}, "neighbours": {"Sr": "8 Pd (4 at 3.53 and 4 at 3.69 Å), 6 Bi (4 at 3.61 and 2 at 3.67 Å) and 2 Sb at 3.67 Å [1 more Bi at 3.96 Å]", "Pd1 and Pd2": "4 Bi at 2.75 Å, 4 Pd at 3.39 Å and 4 Sr at 3.53 Å", "Pd3": "3 Bi (1 at 2.70 and 2 at 2.73 Å), 2 Sb at 2.73 Å and 4 Sr at 3.69 Å", "Bi1": "4 Pd at 2.73 Å, 4 Sb at 3.39 Å and 4 Sr at 3.67 Å", "Bi2": "5 Pd (1 at 2.70 and 4 at 2.75 Å) and 4 Sr at 3.61 Å [1 more Sr at 3.96 Å]", "Sb": "4 Pd at 2.73 Å, 4 Bi at 3.39 Å and 4 Sr at 3.67 Å"}, "lowest_mixture_of_other_formulas": [{"formula": "SrPd2Bi2", "space_group": "P2_1/m", "share_of_atoms": 0.667, "formation_energy_eV_per_atom": -0.637, "structure_is_from": "the Materials Project"}, {"formula": "Sr2Pd4BiSb3", "space_group": "P-4m2", "share_of_atoms": 0.333, "formation_energy_eV_per_atom": -0.79, "structure_is_from": "Alexandria"}], "energy_above_that_mixture_meV_per_atom": 21}, "notes_on_the_results": {"notes": ["The formation energy is relative to fcc Sr (ferromagnetic in r²SCAN+rVV10, unlike the real metal; the moments lower that metal by about 8 meV per Sr atom), fcc Pd (ferromagnetic in r²SCAN+rVV10, unlike the real metal; the moments lower that metal by about 10 meV per Pd atom), rhombohedral Bi and rhombohedral Sb.", "No lower state came from starting with parallel or opposed spins."], "on_the_method": {"known_error": "On compounds with a large volume per atom in our tests, it missed measured formation enthalpies by 0.06 eV per atom and volumes by 1.7% on average. Its competing phases and elements may have used any of our builds. Put on one zero, their energies agreed within 0.13 meV per atom in nine of ten, but about one magnetic run in fifty ended in another state."}}, "run_times": {"relaxation_and_ground_state": ["The learned potential PET-MAD, first guess at the structure, which DFT may not use (10 atoms): 8 s on 4 vCPUs (AMD EPYC).", "r²SCAN+rVV10 single point, 7 runs (10 atoms): from 13 s (128 k-points, light settings) to 30 s (384 k-points) on 4 vCPUs (AMD EPYC), summing to 2.5 min.", "r²SCAN+rVV10 single point, 2 runs (20 atoms, 64 k-points, spin-polarised, light settings): 14 to 24 s each on 16 vCPUs (AMD EPYC).", "r²SCAN+rVV10 relaxation (10 atoms, 144 k-points, 4 steps): 12 s on 16 vCPUs (AMD EPYC).", "r²SCAN+rVV10 single point with band energies (10 atoms, 192 k-points, bands at 101 k-points): 16 s on 16 vCPUs (AMD EPYC).", "r²SCAN+rVV10 single point with density of states (10 atoms, 72 k-points, 576-point k-mesh for the density of states): 13 s on 16 vCPUs (AMD EPYC).", "r²SCAN+rVV10+SOC single point with density of states (10 atoms, 72 k-points, 576-point k-mesh for the density of states): 37 s on 16 vCPUs (AMD EPYC).", "Together these used 41 vCPU-minutes."]}}